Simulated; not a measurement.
{"material": "amorphous SiO₂/largely crystalline HfO₂ with an oxide layer of 50% Ge and 50% Zr", "family": "dipole layers between amorphous silica and largely crystalline hafnia", "design": {"dopant": "Ge", "codopant": "Zr", "share": 50}, "added_cations_1e14_per_cm2": {"Ge": 3.63, "Zr": 3.63}, "method": "Learned potentials made this structure. NEP89 quenched the two films, and PET-MAD relaxed them, and then, with every mass set to 25 u, melted the middle of the stack at 5000 K, held it at 3200 K for 4.5 ps, cooled it to 1400 K in 9 ps and then to 100 K, and relaxed it. r²SCAN at 500 eV (PAW, Γ point, dipole correction) then relaxed it for up to 12 steps, towards 0.12 eV/Å. Atoms tagged 0 stayed where the potentials put them, and those tagged 2 moved as one body. The undoped stacks' and crystalline oxides' values were calculated beforehand in the DFT code, with the same PAW files. A threshold shift is the vacuum step of a blank, which is the same stack with a layer of HfO₂, less this stack's.", "check_against_measurements": "This method missed its check: for six elements, differences between mean shifts were 0.32 V off, where 0.25 was allowed and predicting no change gives 0.44. That supports a large change's direction, and not its size. The other quantities are unchecked. No measured shift was compared for Ge. No measured shift was compared for Zr.", "limits": "There is no silicon channel, gate metal or fixed charge, and the layer was put at the interface by hand. The potentials have no explicit long-range electrostatics. PET-MAD's energies favour large dipoles more than r²SCAN's do, so it probably exaggerates differences between layers. The slab's free faces can set its gap. The melt's height is fixed by an assumed volume for each oxide, which the added thickness mostly repeats.", "note": "This is one small glass. Its step scatters from glass to glass by 0.6 to 1.2 V, depending on the layer, so only the mean of many is a prediction. A state's shares are as the DFT code divides it among the atoms, and another division would give other shares.", "zero_of_the_shifts": "The blank only adds HfO₂ to HfO₂, which should shift nothing, yet its vacuum step lies 0.26 ± 0.05 V from that of the stack with no layer, for an unknown cause. So the zero of these shifts is unsure by about that much, and those from the blank were mostly more negative than the measured ones. This layer's mean shift is negative from the blank and positive from the stack with no layer, so the calculation doesn't show which way it moves a threshold.", "threshold_shift_of_all_cells_V": {"mean": -0.046, "standard_error": 0.062, "cells": 127, "mean_from_the_stack_with_no_layer": 0.218}, "r2SCAN": {"vacuum_step_hafnia_less_silica_eV": -1.44, "slab_gap_eV": 3.853, "highest_filled_state_shares": {"O": 0.93, "Si": 0.0, "Hf": 0.07, "Ge": 0.0, "Zr": 0.0}, "lowest_empty_state_shares": {"O": 0.5, "Si": 0.01, "Hf": 0.25, "Ge": 0.18, "Zr": 0.06}, "threshold_shift_V": -0.153, "largest_force_left_eV_per_angstrom": 0.114, "dopants": {"Ge": {"effective_coordination_number": 4.35, "oxygen_bond_angstrom": 1.8, "share_of_its_oxygens_on_Si": 0.2, "share_of_its_oxygens_on_Hf": 0.47}, "Zr": {"effective_coordination_number": 5.19, "oxygen_bond_angstrom": 2.064, "share_of_its_oxygens_on_Si": 0.14, "share_of_its_oxygens_on_Hf": 0.71}}, "Si_O_Si_bridges": 45, "oxygens_on_one_Si": 6, "O_O_bonds": 0}, "structure_from_the_learned_potentials": {"cell_angstrom": [10.5, 10.5, 29.0], "elements": "O O O Si O Si O Si O O O Si Si O Si O Si O O Si O O O Si Si O O O Si Si O Si O Si O Si O Si O Si O O Si O Si O O O O Si O O O O O O O O O O Si O Si O Si O O O O O Si O O O O O Hf O Hf Hf Hf Hf O O O O Hf O O Hf O O Hf O O Hf O O Hf O O O Hf O O O O Hf O Hf Hf O O O Hf O Hf O Hf O Hf O O Hf O O O O O O O O O O Hf Hf O Hf O Hf O O Hf O O O O O O Ge Ge O Ge O O O O Zr O O O Zr Zr O O O Zr Ge", "tags": "000101100101110000010110110111000110101010011011010010101100001101010001111121112211212122222212221121112121221222111212111222212112112122122112111111111111111111111111", "positions_angstrom": [[5.747, 2.725, 7.557], [1.735, 3.892, 5.588], [0.318, 4.396, 7.735], [6.289, 3.042, 9.026], [6.294, 5.914, 7.417], [5.914, 6.21, 11.315], [2.296, 4.229, 9.778], [0.259, 4.372, 6.108], [9.318, 0.576, 5.327], [5.998, 2.305, 12.406], [5.131, 6.697, 5.321], [10.215, 5.631, 11.86], [0.925, 4.954, 9.186], [0.588, 1.966, 12.018], [8.843, 1.992, 5.987], [10.344, 5.91, 5.704], [7.461, 5.685, 8.519], [9.013, 8.357, 5.967], [1.593, 8.544, 7.691], [6.648, 8.944, 10.849], [6.5, 4.325, 5.366], [5.785, 9.022, 9.48], [10.06, 9.967, 12.01], [5.953, 2.95, 5.968], [1.626, 8.039, 9.197], [5.943, 7.782, 11.731], [3.918, 0.04, 8.554], [10.219, 5.012, 10.315], [9.785, 8.641, 11.11], [4.288, 8.976, 8.876], [9.634, 3.344, 5.497], [9.035, 6.769, 6.169], [1.346, 0.962, 8.359], [3.736, 4.175, 10.58], [8.259, 7.613, 17.734], [6.416, 5.857, 5.788], [0.38, 8.72, 9.933], [2.049, 9.017, 6.208], [6.82, 1.808, 9.92], [10.226, 0.905, 8.39], [8.24, 8.686, 10.585], [4.352, 7.884, 7.66], [3.193, 3.701, 6.316], [1.444, 6.463, 9.056], [7.673, 5.323, 13.741], [0.735, 9.336, 5.351], [3.073, 8.443, 9.84], [6.48, 5.449, 12.633], [9.304, 1.963, 7.556], [6.956, 1.379, 11.479], [8.743, 6.346, 7.741], [9.842, 10.011, 7.663], [10.105, 7.255, 11.874], [4.4, 3.028, 5.403], [6.496, 10.341, 11.65], [3.531, 5.275, 6.797], [6.903, 6.214, 9.979], [4.401, 5.619, 11.052], [7.236, 1.981, 5.652], [2.794, 10.474, 6.316], [9.833, 9.723, 6.063], [7.792, 6.409, 5.213], [9.895, 1.029, 11.527], [8.454, 1.59, 12.035], [3.943, 6.858, 6.424], [9.777, 1.01, 9.914], [7.516, 4.09, 8.836], [0.394, 10.368, 14.709], [2.828, 7.73, 5.61], [3.059, 2.506, 7.439], [2.815, 0.906, 7.668], [5.202, 3.782, 16.371], [2.564, 8.544, 15.962], [1.118, 5.463, 18.456], [0.187, 0.104, 17.729], [2.255, 7.525, 20.22], [0.496, 5.56, 23.356], [2.105, 2.783, 20.126], [7.066, 2.557, 15.822], [3.958, 1.845, 16.429], [2.247, 8.225, 22.252], [7.495, 5.561, 23.356], [0.596, 8.22, 18.241], [2.352, 0.619, 16.214], [7.496, 6.813, 21.773], [7.531, 10.34, 18.09], [9.245, 8.224, 22.255], [5.808, 2.73, 20.144], [7.494, 4.089, 21.969], [5.742, 2.973, 22.258], [0.494, 9.34, 21.969], [9.244, 4.413, 23.784], [7.497, 0.309, 23.362], [7.493, 1.562, 21.781], [2.257, 0.209, 19.425], [0.495, 0.308, 23.363], [5.75, 9.662, 23.784], [2.245, 4.411, 23.786], [0.164, 1.436, 16.022], [1.072, 5.042, 12.492], [7.498, 9.342, 21.965], [5.87, 5.476, 19.995], [7.626, 6.512, 19.584], [9.204, 2.624, 20.088], [5.74, 1.605, 23.735], [3.818, 8.365, 18.359], [2.243, 6.853, 23.724], [2.122, 3.864, 18.359], [5.745, 6.856, 23.726], [3.994, 5.561, 23.354], [4.103, 6.832, 19.663], [3.992, 4.088, 21.966], [9.243, 9.66, 23.787], [9.247, 1.603, 23.735], [0.355, 1.473, 19.593], [0.632, 2.55, 17.861], [2.149, 9.436, 17.796], [2.242, 1.601, 23.737], [9.274, 9.306, 18.442], [5.742, 4.415, 23.78], [0.363, 6.739, 19.67], [9.154, 8.056, 20.094], [3.799, 5.222, 18.498], [2.243, 2.97, 22.261], [0.495, 6.812, 21.771], [3.995, 6.813, 21.771], [2.248, 9.659, 23.782], [9.003, 5.169, 12.826], [9.248, 6.854, 23.728], [9.226, 5.51, 19.778], [2.894, 8.234, 13.512], [0.495, 1.561, 21.779], [5.885, 8.008, 19.868], [5.756, 0.189, 19.898], [9.243, 2.973, 22.26], [5.73, 9.324, 18.222], [3.992, 1.562, 21.779], [5.748, 8.225, 22.252], [3.998, 2.631, 18.343], [3.997, 0.308, 23.362], [4.0, 9.341, 21.968], [4.454, 0.284, 17.639], [7.528, 1.415, 19.606], [0.495, 4.088, 21.969], [9.273, 0.176, 19.908], [0.798, 2.786, 14.745], [4.953, 3.598, 9.715], [3.72, 3.567, 14.139], [4.645, 6.299, 15.351], [7.118, 6.938, 16.468], [4.52, 2.218, 13.277], [8.729, 1.577, 15.814], [3.128, 7.2, 14.893], [7.031, 2.603, 17.878], [2.712, 3.528, 16.446], [6.04, 8.29, 16.527], [2.284, 5.672, 15.076], [5.614, 4.099, 18.54], [7.485, 3.992, 14.616], [3.457, 3.108, 11.8], [5.419, 1.593, 14.974], [1.643, 3.262, 13.084], [4.049, 1.196, 19.748], [3.226, 1.035, 13.466], [7.724, 6.547, 14.861], [6.825, 5.63, 17.647], [2.215, 9.978, 14.374], [3.789, 4.709, 15.552]]}, "structure_after_r2SCAN": {"cell_angstrom": [10.5, 10.5, 29.0], "elements": "O O O Si O Si O Si O O O Si Si O Si O Si O O Si O O O Si Si O O O Si Si O Si O Si O Si O Si O Si O O Si O Si O O O O Si O O O O O O O O O O Si O Si O Si O O O O O Si O O O O O Hf O Hf Hf Hf Hf O O O O Hf O O Hf O O Hf O O Hf O O Hf O O O Hf O O O O Hf O Hf Hf O O O Hf O Hf O Hf O Hf O O Hf O O O O O O O O O O Hf Hf O Hf O Hf O O Hf O O O O O O Ge Ge O Ge O O O O Zr O O O Zr Zr O O O Zr Ge", "tags": "000101100101110000010110110111000110101010011011010010101100001101010001111121112211212122222212221121112121221222111212111222212112112122122112111111111111111111111111", "positions_angstrom": [[5.747, 2.725, 7.557], [1.735, 3.892, 5.588], [0.318, 4.396, 7.735], [6.286, 3.051, 9.022], [6.294, 5.914, 7.417], [5.868, 6.216, 11.277], [2.273, 4.227, 9.733], [0.259, 4.372, 6.108], [9.318, 0.576, 5.327], [5.955, 2.321, 12.353], [5.131, 6.697, 5.321], [10.187, 5.632, 11.827], [0.907, 4.967, 9.172], [0.566, 1.934, 11.969], [8.843, 1.992, 5.987], [10.344, 5.91, 5.704], [7.461, 5.685, 8.519], [9.013, 8.357, 5.967], [1.593, 8.544, 7.691], [6.621, 8.943, 10.846], [6.5, 4.325, 5.366], [5.772, 9.022, 9.472], [10.031, 9.956, 11.999], [5.953, 2.95, 5.968], [1.616, 8.046, 9.199], [5.907, 7.78, 11.72], [3.918, 0.04, 8.554], [10.189, 5.017, 10.284], [9.756, 8.636, 11.092], [4.278, 8.976, 8.872], [9.634, 3.344, 5.497], [9.035, 6.769, 6.169], [1.346, 0.962, 8.359], [3.713, 4.193, 10.523], [8.164, 7.649, 17.572], [6.416, 5.857, 5.788], [0.36, 8.72, 9.924], [2.049, 9.017, 6.208], [6.792, 1.797, 9.9], [10.226, 0.905, 8.39], [8.21, 8.689, 10.576], [4.352, 7.884, 7.66], [3.193, 3.701, 6.316], [1.433, 6.473, 9.06], [7.63, 5.345, 13.666], [0.735, 9.336, 5.351], [3.062, 8.45, 9.84], [6.435, 5.412, 12.561], [9.304, 1.963, 7.556], [6.918, 1.375, 11.461], [8.743, 6.346, 7.741], [9.842, 10.011, 7.663], [10.062, 7.251, 11.855], [4.4, 3.028, 5.403], [6.455, 10.34, 11.644], [3.531, 5.275, 6.797], [6.876, 6.225, 9.958], [4.347, 5.643, 11.011], [7.236, 1.981, 5.652], [2.794, 10.474, 6.316], [9.833, 9.723, 6.063], [7.792, 6.409, 5.213], [9.854, 1.01, 11.508], [8.419, 1.579, 12.019], [3.943, 6.858, 6.424], [9.742, 0.985, 9.9], [7.516, 4.09, 8.836], [0.242, 10.395, 14.638], [2.828, 7.73, 5.61], [3.059, 2.506, 7.439], [2.815, 0.906, 7.668], [5.076, 3.869, 16.241], [2.531, 8.672, 15.817], [0.962, 5.509, 18.315], [0.046, 0.163, 17.603], [2.112, 7.568, 20.063], [0.352, 5.597, 23.202], [1.957, 2.852, 19.967], [6.953, 2.604, 15.735], [3.796, 1.905, 16.263], [2.103, 8.262, 22.097], [7.351, 5.598, 23.202], [0.463, 8.279, 18.086], [2.185, 0.688, 16.116], [7.353, 6.85, 21.618], [7.387, 10.392, 17.965], [9.101, 8.261, 22.1], [5.646, 2.769, 19.994], [7.35, 4.126, 21.814], [5.599, 3.01, 22.104], [0.351, 9.376, 21.814], [9.1, 4.45, 23.629], [7.353, 0.346, 23.208], [7.349, 1.599, 21.626], [2.127, 0.277, 19.268], [0.352, 0.345, 23.208], [5.606, 9.698, 23.629], [2.102, 4.448, 23.631], [0.004, 1.481, 15.912], [1.052, 5.051, 12.449], [7.354, 9.379, 21.81], [5.716, 5.523, 19.848], [7.481, 6.561, 19.433], [9.06, 2.668, 19.93], [5.596, 1.642, 23.58], [3.677, 8.451, 18.234], [2.1, 6.89, 23.569], [1.973, 3.923, 18.189], [5.601, 6.893, 23.571], [3.85, 5.598, 23.2], [3.962, 6.892, 19.507], [3.848, 4.124, 21.811], [9.099, 9.697, 23.632], [9.103, 1.64, 23.58], [0.215, 1.531, 19.445], [0.489, 2.609, 17.709], [1.994, 9.505, 17.654], [2.099, 1.638, 23.582], [9.132, 9.359, 18.294], [5.599, 4.452, 23.626], [0.216, 6.796, 19.512], [9.009, 8.108, 19.938], [3.649, 5.294, 18.334], [2.099, 3.007, 22.106], [0.351, 6.849, 21.616], [3.852, 6.85, 21.616], [2.104, 9.696, 23.627], [8.961, 5.154, 12.762], [9.104, 6.891, 23.574], [9.076, 5.568, 19.632], [2.691, 8.308, 13.371], [0.351, 1.598, 21.624], [5.754, 8.055, 19.703], [5.603, 0.228, 19.76], [9.099, 3.01, 22.105], [5.577, 9.389, 18.077], [3.848, 1.599, 21.624], [5.604, 8.262, 22.097], [3.843, 2.7, 18.179], [3.854, 0.345, 23.207], [3.856, 9.378, 21.813], [4.351, 0.378, 17.475], [7.391, 1.455, 19.469], [0.351, 4.125, 21.814], [9.142, 0.221, 19.77], [0.652, 2.839, 14.644], [4.956, 3.645, 9.682], [3.666, 3.742, 13.976], [4.563, 6.388, 15.117], [7.01, 6.991, 16.325], [4.446, 2.325, 13.187], [8.568, 1.566, 15.708], [3.034, 7.297, 14.755], [6.899, 2.668, 17.763], [2.587, 3.596, 16.275], [5.933, 8.341, 16.403], [2.168, 5.807, 15.072], [5.463, 4.156, 18.394], [7.452, 4.04, 14.573], [3.428, 3.081, 11.697], [5.306, 1.678, 14.859], [1.592, 3.252, 13.034], [3.922, 1.267, 19.589], [3.078, 1.221, 13.5], [7.654, 6.607, 14.732], [6.68, 5.692, 17.501], [2.059, 10.058, 14.235], [3.687, 4.815, 15.431]]}, "run_times": ["melt and quench of 2 cells with the learned potential PET-MAD, 64 runs (168 atoms): 2,109 to 6,136 s each on 4 vCPUs (AMD EPYC, Intel Xeon).", "r²SCAN relaxation, 128 runs (168 atoms): 109 to 1,569 s each on 16 vCPUs (AMD EPYC, Intel Xeon).", "HSE06 single point, 4 runs (168 atoms): 424 to 1,477 s each on 16 vCPUs (AMD EPYC, Intel Xeon)."]}